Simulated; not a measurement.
{"formula": "Ca2YMgTe4", "space_group": "P2/m", "property": "Bader charges", "method": {"name": "r²SCAN+rVV10, with Bader's analysis of the density", "program": "our DFT code", "known_error": "In our tests on over 100 crystals, our DFT code's and VASP's mean charges of an element differed by 0.01 e in the median, and by about 0.3 e at most, in perchlorates, where our DFT code's match a calculation with all the electrons."}, "notes": ["A Bader charge is not an oxidation state: in a salt it's usually smaller, and in an alloy it also counts how the atoms share the space.", "Our own script averages the atoms' charges, and gives any maximum of the density on a bond between two like atoms of a non-metal or metalloid to those atoms.", "Electrons between the atoms, as in an electride, count as an atom's unless the density has a maximum there.", "The values leave out spin–orbit coupling."], "structure": {"cell": {"a": 7.573, "b": 4.341, "c": 7.645, "beta": 109.34}, "sites": [["Ca", "1a", 0, 0, 0], ["Ca", "1f", 0, 0.5, 0.5], ["Y", "1e", 0.5, 0.5, 0], ["Mg", "1g", 0.5, 0, 0.5], ["Te", "2m", 0.2586, 0, 0.7468], ["Te", "2n", 0.2665, 0.5, 0.2619]], "relaxed_in": "r²SCAN+rVV10", "starting_structure": "a calculated one from the Alexandria database"}, "values": {"mean_charges_e": {"Ca": 1.43, "Y": 1.72, "Mg": 1.64, "Te": -1.56}, "mean_basin_volumes_Å3": {"Ca": 14.7, "Y": 17.1, "Mg": 7.1, "Te": 45.9}}, "ground_state": {"method": "r²SCAN+rVV10", "program": "our DFT code", "energy_above_hull_meV_per_atom": 63, "magnetic_order": "none"}, "run_times": {"this_property": ["Our DFT code, r²SCAN+rVV10 single point with Bader charges (8 atoms, 384 k-points): 14 s on 16 vCPUs (AMD EPYC)."]}}